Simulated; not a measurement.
{"formula": "C", "crystal": "diamond", "space_group": "Fd-3m", "property": "how much a point defect lowers the lattice thermal conductivity", "of": {"defect": "Re on C's site", "site": "8a (0.125, 0.125, 0.125)", "charge": -1, "unpaired_electrons": 0, "guest's_distance_from_that_site_in_r²SCAN_Å": 0.01, "masses_amu": {"Re": 186.2, "C": 12.0}, "1e20_per_cm3_as_percent_of_the_atoms": 0.056}, "series": ["Defects on C's site in diamond, at a charge of −1, as scatterers of heat", "Re on C's site in diamond, at each charge, as a scatterer of heat", "Re on C's site in different crystals, at a charge of −1, as a scatterer of heat"], "method": {"programs": "VASP 6.6.1 for the forces, phono3py 4.13 for three-phonon scattering and the Boltzmann equation, FourPhonon 1.3 for four-phonon scattering, and our own scripts for the sum over the three lowest branches, isotope scattering (by Tamura's formula), relaxations, force constants and T-matrix", "steps": ["The defect's spin and starting structure were taken from a separate search of ours in VASP, among several structures. By that search's energies in r²SCAN, set against HSE06's band edges, this is its stable charge for Fermi levels from 3.28 to 5.3 eV above the valence-band top, in a gap of 5.3 eV.", "It was relaxed in r²SCAN in supercells of 64 and 216 sites, and from r²SCAN's structure in HSE06 and in PBEsol in 64, each at that method's own lattice constants, in a uniform background charge. Since one k-point can distort a defect in the small supercell, r²SCAN relaxed it there with 4 symmetric ones, and the force that one alone then leaves was taken out of the other two methods' relaxations. Its distances and stretching constants are given for the large supercell in r²SCAN, and for the small one in the other two.", "In each of those, force constants were calculated for the guest and its first neighbours, and for any far-moved or spin-bearing atoms and their neighbours, by moves of ±0.02 Å, with symmetry used for equivalent atoms. In r²SCAN's small supercell that was done for the nearest 17 atoms, out to about the second neighbours, and every method takes the outer ones' part from there. HSE06 and PBEsol take the change from the small supercell to the large one from r²SCAN. Further out, to about 7 Å, the change in the force constants comes from the defect's strain and the pure crystal's third-order constants.", "Each phonon's rate of scattering is the T-matrix's, which holds to all orders for one defect in an endless crystal (after Mingo and others, 2010). It's averaged over the defect's orientations, multiplied by the concentration, and added to the phonon's other rates. A rate that is given for a frequency is a weighted mean over the phonons within about 12% of it, each scaled to it as the fourth power (or within about 20% and as the square, for the pure crystal's). So near a sharp resonance it can be far from the rate at that very frequency. Mass and bonds interfere, so their separate parts don't add up to the whole. A resonance here is a frequency at which one scattering channel's phase shift rises through an odd multiple of π/2, where that channel scatters as strongly as it can. It may be sharp or very broad, and is counted only if the shift goes on by at least 0.1π before it falls back. The shifts are found with the crystal's spectrum smoothed over about 0.2% of its highest frequency, so a resonance that needs a sharper feature of that spectrum, such as a flat band's edge, isn't counted. In 200 tests on coarser grids of frequencies and wavevectors, 96% gave the same result within 3%. In the others the lowest resonance moved by up to 60%, or was found on only one grid.", "The pure crystal was relaxed in each method, at 0 K and with no thermal expansion. HSE06's was relaxed in r²SCAN with the hybrid's change in the forces and stress added, as found in a supercell of 64 atoms.", "Its harmonic force constants come from moving each atom by ±0.02 Å, in r²SCAN in a supercell of 216 atoms. HSE06's and PBEsol's are those, plus the method's own difference from r²SCAN in 64 atoms. Each supercell has one k-point, away from Γ, and a cutoff of 420 eV.", "Its third- and fourth-order constants were fitted to the forces in small, randomly shaken supercells, in r²SCAN and in PBEsol. HSE06 has no fit of its own. It takes r²SCAN's, with the third order multiplied by 1.06, the ratio of the two methods' cubic forces in one shaken supercell.", "The conductivity is the lattice's alone, with three-phonon, four-phonon and natural isotope scattering, and is a mean over directions unless one is named. Relaxation times were summed over a mesh of 29,791 wavevectors, except in the three lowest branches, which our own script summed over 6,000 distinct ones that crowd towards Γ. There the three- and four-phonon rates are interpolated, with the three-phonon ones near Γ calculated on meshes two and four times as fine. For longer waves than were calculated, both are taken to fall as the square of the frequency. What the full solution of the Boltzmann equation adds to the relaxation times' result was taken from a mesh of 9,261 wavevectors, and the tunnelling between branches was added."], "known_error": "This method missed our pass mark against measurements at 300 K. For 11 impurities that give few free carriers, r²SCAN's added thermal resistivity is typically off by a factor of 1.6, either way, where the mark was 1.5. The worst three are off by 2.5 to 3, and the conductivity itself typically by 22%. Of 21 pairs of their samples that differ clearly, 15 are in the right order. A twelfth impurity gave no result. It's much worse for dopants that give free carriers. For five in Si, 3C-SiC and GaN, the measured added resistivity is typically four times r²SCAN's, and can be far more, probably because the carriers' own scattering is left out. So these values aren't those of a crystal with that many free carriers. The change in the force constants is cut off beyond the nearest atoms, in every method alike. Against r²SCAN's own forces for a frozen sound wave, on ten dopants, that put the bonds' part of the scattering off by about 10% in the middle of the acoustic band, and by a typical factor of 1.5 (2.7 at worst) at the lowest frequencies tested, either way. Against published calculations of 12 defects, r²SCAN's added resistivity is within 40% for nine. For three shallow dopants it's about two to four times smaller than theirs, which we haven't explained."}, "results": {"r²SCAN": {"mean_conductivity_at_300_K_without_free_carriers_W_per_m_K": {"pure": 2250, "1e17 per cm³": 2220, "1e18 per cm³": 2050, "1e19 per cm³": 1380, "1e20 per cm³": 428, "1e21 per cm³": 85.8}, "defects_per_cm3_that_lower_it_by": {"a tenth": 1.1e+18, "half": 1.7e+19}, "with_1e20_defects_per_cm3": {"fall_at_300_K_percent": 81, "added_thermal_resistivity_at_300_K_m_K_per_kW": 1.9, "conductivity_at_300_K_with_part_of_the_scattering_W_per_m_K": {"the change of mass alone": 488, "the change of the bonds alone": 839}, "other_conductivities_W_per_m_K": {"at 200 K": {"pure": 4770, "with_defects": 458}, "at 400 K": {"pure": 1540, "with_defects": 423}, "at 600 K": {"pure": 964, "with_defects": 389}, "with boundaries that limit free paths to 20 nm, at 300 K": {"pure": 77.9, "with_defects": 61.7}, "with boundaries that limit free paths to 100 nm, at 300 K": {"pure": 314, "with_defects": 165}, "with boundaries that limit free paths to 1000 nm, at 300 K": {"pure": 1220, "with_defects": 301}}, "below_which_half_of_the_heat_is_carried_by_relaxation_times_at_300_K": {"frequency_THz": {"pure": 14}, "free_path_nm": {"pure": 500}}, "mean_scattering_rates_of_phonons_at_300_K_per_ns": {"4 THz": {"by_the_defects": 71, "by_their_mass_alone": 28, "by_their_bonds_alone": 0.23, "in_the_pure_crystal": 4.3}, "6 THz": {"by_the_defects": 290, "by_their_mass_alone": 1500, "by_their_bonds_alone": 1.2, "in_the_pure_crystal": 8.7}, "8 THz": {"by_the_defects": 65, "by_their_mass_alone": 230, "by_their_bonds_alone": 4.0, "in_the_pure_crystal": 13}, "12 THz": {"by_the_defects": 56, "by_their_mass_alone": 75, "by_their_bonds_alone": 34, "in_the_pure_crystal": 19}, "16 THz": {"by_the_defects": 120, "by_their_mass_alone": 54, "by_their_bonds_alone": 200, "in_the_pure_crystal": 21}, "24 THz": {"by_the_defects": 120, "by_their_mass_alone": 76, "by_their_bonds_alone": 110, "in_the_pure_crystal": 40}}}, "lowest_resonance": {"frequency_THz": 5.0}, "the_guest's_neighbours": [{"to": "4 C", "distance_Å": 1.84, "stretching_constant_eV_per_Å2": 35.2}], "C's_neighbours_in_the_pure_crystal": [{"to": "4 C", "distance_Å": 1.54, "stretching_constant_eV_per_Å2": 13.8}], "principal_stiffnesses_against_moving_that_atom_alone_eV_per_Å2": {"Re": [58.6, 58.6, 58.6], "C in the pure crystal": [46.2, 46.2, 46.2]}}, "HSE06": {"mean_conductivity_at_300_K_without_free_carriers_W_per_m_K": {"pure": 2510, "1e17 per cm³": 2470, "1e18 per cm³": 2270, "1e19 per cm³": 1510, "1e20 per cm³": 462, "1e21 per cm³": 91.7}, "defects_per_cm3_that_lower_it_by": {"a tenth": 1e+18, "half": 1.7e+19}, "with_1e20_defects_per_cm3": {"fall_at_300_K_percent": 82, "added_thermal_resistivity_at_300_K_m_K_per_kW": 1.8, "conductivity_at_300_K_with_part_of_the_scattering_W_per_m_K": {"the change of mass alone": 512, "the change of the bonds alone": 934}, "other_conductivities_W_per_m_K": {"at 200 K": {"pure": 5440, "with_defects": 493}, "at 400 K": {"pure": 1700, "with_defects": 459}, "at 600 K": {"pure": 1060, "with_defects": 425}, "with boundaries that limit free paths to 20 nm, at 300 K": {"pure": 79.3, "with_defects": 63.3}, "with boundaries that limit free paths to 100 nm, at 300 K": {"pure": 323, "with_defects": 171}, "with boundaries that limit free paths to 1000 nm, at 300 K": {"pure": 1300, "with_defects": 320}}, "below_which_half_of_the_heat_is_carried_by_relaxation_times_at_300_K": {"frequency_THz": {"pure": 14}, "free_path_nm": {"pure": 580}}, "mean_scattering_rates_of_phonons_at_300_K_per_ns": {"4 THz": {"by_the_defects": 80, "by_their_mass_alone": 25, "by_their_bonds_alone": 0.24, "in_the_pure_crystal": 3.3}, "6 THz": {"by_the_defects": 220, "by_their_mass_alone": 1400, "by_their_bonds_alone": 1.2, "in_the_pure_crystal": 6.9}, "8 THz": {"by_the_defects": 57, "by_their_mass_alone": 260, "by_their_bonds_alone": 4.1, "in_the_pure_crystal": 11}, "12 THz": {"by_the_defects": 54, "by_their_mass_alone": 78, "by_their_bonds_alone": 37, "in_the_pure_crystal": 17}, "16 THz": {"by_the_defects": 120, "by_their_mass_alone": 55, "by_their_bonds_alone": 200, "in_the_pure_crystal": 19}, "24 THz": {"by_the_defects": 130, "by_their_mass_alone": 75, "by_their_bonds_alone": 110, "in_the_pure_crystal": 38}}}, "lowest_resonance": {"frequency_THz": 5.0}, "the_guest's_neighbours": [{"to": "4 C", "distance_Å": 1.83, "stretching_constant_eV_per_Å2": 37.1}], "C's_neighbours_in_the_pure_crystal": [{"to": "4 C", "distance_Å": 1.53, "stretching_constant_eV_per_Å2": 15.6}], "principal_stiffnesses_against_moving_that_atom_alone_eV_per_Å2": {"Re": [58.1, 58.1, 58.1], "C in the pure crystal": [48.9, 48.9, 48.9]}}, "PBEsol": {"mean_conductivity_at_300_K_without_free_carriers_W_per_m_K": {"pure": 2220, "1e17 per cm³": 2190, "1e18 per cm³": 2020, "1e19 per cm³": 1380, "1e20 per cm³": 435, "1e21 per cm³": 86.6}, "defects_per_cm3_that_lower_it_by": {"a tenth": 1.2e+18, "half": 1.8e+19}, "with_1e20_defects_per_cm3": {"fall_at_300_K_percent": 80, "added_thermal_resistivity_at_300_K_m_K_per_kW": 1.8, "conductivity_at_300_K_with_part_of_the_scattering_W_per_m_K": {"the change of mass alone": 487, "the change of the bonds alone": 821}, "other_conductivities_W_per_m_K": {"at 200 K": {"pure": 4770, "with_defects": 469}, "at 400 K": {"pure": 1510, "with_defects": 428}, "at 600 K": {"pure": 934, "with_defects": 388}, "with boundaries that limit free paths to 20 nm, at 300 K": {"pure": 79.5, "with_defects": 63.1}, "with boundaries that limit free paths to 100 nm, at 300 K": {"pure": 319, "with_defects": 169}, "with boundaries that limit free paths to 1000 nm, at 300 K": {"pure": 1210, "with_defects": 310}}, "below_which_half_of_the_heat_is_carried_by_relaxation_times_at_300_K": {"frequency_THz": {"pure": 14}, "free_path_nm": {"pure": 490}}, "mean_scattering_rates_of_phonons_at_300_K_per_ns": {"4 THz": {"by_the_defects": 150, "by_their_mass_alone": 31, "by_their_bonds_alone": 0.28, "in_the_pure_crystal": 4.1}, "6 THz": {"by_the_defects": 140, "by_their_mass_alone": 1500, "by_their_bonds_alone": 1.5, "in_the_pure_crystal": 8.2}, "8 THz": {"by_the_defects": 49, "by_their_mass_alone": 210, "by_their_bonds_alone": 4.9, "in_the_pure_crystal": 13}, "12 THz": {"by_the_defects": 55, "by_their_mass_alone": 71, "by_their_bonds_alone": 61, "in_the_pure_crystal": 19}, "16 THz": {"by_the_defects": 140, "by_their_mass_alone": 54, "by_their_bonds_alone": 180, "in_the_pure_crystal": 22}, "24 THz": {"by_the_defects": 120, "by_their_mass_alone": 80, "by_their_bonds_alone": 100, "in_the_pure_crystal": 42}}}, "lowest_resonance": {"frequency_THz": 4.7}, "the_guest's_neighbours": [{"to": "4 C", "distance_Å": 1.84, "stretching_constant_eV_per_Å2": 35.5}], "C's_neighbours_in_the_pure_crystal": [{"to": "4 C", "distance_Å": 1.54, "stretching_constant_eV_per_Å2": 14.2}], "principal_stiffnesses_against_moving_that_atom_alone_eV_per_Å2": {"Re": [54.8, 54.8, 54.8], "C in the pure crystal": [45.1, 45.1, 45.1]}}}, "agreement": "At 300 K, 1e20 of these defects per cm³ lower the mean conductivity by 81% in r²SCAN, 82% in HSE06 and 80% in PBEsol. So the methods agree closely on the added resistivity, whose largest value is 1.07 times the smallest. Beside that of the C that it replaces, the guest's mean stiffness is 27% higher in r²SCAN, 19% higher in HSE06 and 21% higher in PBEsol. In every method the change of mass alone scatters more than that of the bonds. The lowest resonance is at 5.0 THz in r²SCAN, 5.0 THz in HSE06 and 4.7 THz in PBEsol.", "structure": {"host": {"cell_in_Å": {"r²SCAN": {"a": 3.561}, "HSE06": {"a": 3.543}, "PBEsol": {"a": 3.555}}, "sites_in_r²SCAN": [["C", "8a", 0.125, 0.125, 0.125]], "origin_choice": 2, "starting_structure": "a measured one from the Crystallography Open Database"}, "the_guest's_place_in_r²SCAN_as_fractions_of_the_cell": [0.124, 0.126, 0.126], "nearby_atoms_in_r²SCAN_in_Å_from_the_guest_with_x_along_a_and_y_in_the_plane_of_a_and_b": [["Re", 0.0, 0.0, 0.0], ["C", 1.07, -1.07, 1.06], ["C", 1.07, 1.06, -1.07], ["C", -1.06, 1.06, 1.06], ["C", -1.06, -1.07, -1.07], ["C", -0.02, 1.83, 1.83], ["C", -1.83, -1.84, -0.03], ["C", -1.83, 0.02, 1.83], ["C", 1.84, 1.83, -0.03], ["C", 0.03, 1.83, -1.84], ["C", -1.83, -0.03, -1.84], ["C", -1.83, 1.83, 0.02], ["C", 0.03, -1.84, 1.83], ["C", 1.84, -0.03, 1.83], ["C", -0.02, -1.84, -1.84], ["C", 1.84, 0.02, -1.84], ["C", 1.84, -1.84, 0.02]]}, "notes": {"on all the methods": ["These values are for this defect alone, spread at random, with no clusters or precipitates. The higher concentrations may be far more than the crystal can dissolve.", "A charged defect comes with free carriers or with other defects that balance its charge, and their own scattering is left out, as is any heat that carriers conduct. For a shallow dopant, the free carriers can scatter more than the dopant does.", "Spin–orbit coupling is left out.", "In r²SCAN, the added resistivity at 1e20 per cm³ changes by 1% without the finest mesh of wavevectors, by relaxation times, and by 2.8% if the second neighbours' own force constants come from the strain alone.", "In the small supercell, one k-point leaves a force of up to 0.23 eV/Å in r²SCAN on the structure that was relaxed with several. So the defect feels its periodic images strongly there, and the other methods' differences from r²SCAN are less sure.", "The pure crystal's own force constants and scattering rates were calculated once beforehand, in 65 core-hours, which the runs below leave out.", "VASP prints its BRMIX warning once in a charged cell's first, rough run, since that starts from neutral atoms' density. That one is harmless."]}, "run_times": ["r²SCAN relaxation in VASP (64 atoms): 226 s on 32 vCPUs (AMD EPYC).", "r²SCAN relaxation in VASP, 2 runs (64 to 216 atoms): 51 to 2,891 s each on 16 vCPUs (AMD EPYC).", "r²SCAN force constants in VASP, 2 runs (64 to 216 atoms): 428 to 13,428 s each on 16 vCPUs (AMD EPYC).", "the change in the force constants, and the supercell's stability, 4 runs: 1 to 3 s each on 4 vCPUs (AMD EPYC, Intel Xeon).", "the change in the force constants, matched between the supercells, 3 runs: 1 to 2 s each on 4 vCPUs (Intel Xeon).", "the T-matrix, and the Boltzmann equation in phono3py, 3 runs: 285 to 485 s each on 16 vCPUs (AMD EPYC, Intel Xeon).", "the scattering's phase shifts, for any resonances, 3 runs: 89 to 115 s each on 16 vCPUs (AMD EPYC, Intel Xeon).", "HSE06 relaxation in VASP (64 atoms): 1,220 s on 16 vCPUs (AMD EPYC).", "HSE06 force constants in VASP (64 atoms): 8,106 s on 16 vCPUs (Intel Xeon).", "PBEsol relaxation in VASP (64 atoms): 36 s on 16 vCPUs (AMD EPYC).", "PBEsol force constants in VASP (64 atoms): 222 s on 16 vCPUs (AMD EPYC)."]}